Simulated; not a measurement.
{"property": "core-level binding energies and their shifts (XPS)", "surface": "amorphous Ta₂O₅ with 4.7 OH per nm²", "species": "MoO2Cl2 (dichlorodioxomolybdenum), adsorbed whole. Its Mo is bonded to 1 O of the surface. It accepts 4 hydrogen bonds. Within the slab 1 O–H bond opened and 1 O–H bond formed.", "structure_from": "r²SCAN+rVV10 in our DFT code relaxed it, after a search with a learned potential. It's the lowest structure found in which the adsorbate stays whole, and its reactions, which may lead lower, weren't searched for. In that functional it lies at -1.77 eV from the clean slab and the free adsorbate.", "series": ["Core levels after adsorption of MoO2Cl2 on hydroxylated amorphous oxides, changing the oxide"], "slab": "The slab was cut from a glass that the learned potential PET-MAD-S 1.6 quenched from the melt, and that r²SCAN+rVV10 relaxed to zero stress. Its lower part is held, and carries three split water molecules. That potential placed the water, and annealed the slab, and r²SCAN+rVV10 then chose among several forms. Here its cell has 68 O, 24 Ta, 12 H, Mo and 2 Cl in all, on 1.27 nm², which makes 0.79 of the added species per nm². This is one patch of 1.3 nm² of one glass, whose sites differ from each other and from other patches'. The clean face is metastable, as a rearranged form of a slab of 102 atoms lies about 1.0 eV lower in r²SCAN+rVV10.", "definition": "A binding energy is the energy that takes one electron out of that atom's core shell, with the other electrons relaxed and the nuclei held, as in the main line of an X-ray photoelectron spectrum (XPS). It counts from the clean face's vacuum level, with the substrate's own lines held where they are on the clean face, as spectra are aligned in practice. A measured spectrum counts from the sample's Fermi level, and so lies several eV lower, so it's the distances between the lines here, the substrate's included, that compare with one. A shift is this line less the other, so that a positive one is a higher binding energy. Its initial-state part is the change in the depth of the shell's Kohn–Sham level without a hole, and its final-state part is the rest, which is negative where the hole is better screened. Satellites, multiplets and vibrations are left out.", "method": "Plane-wave PAW DFT in VASP 6.6.1, in r²SCAN, HSE06 and PBEsol, all on that one structure, with a cutoff of 450 eV, real-space projectors, Gaussian smearing of 0.05 eV, the Γ point, and the Coulomb kernel cut off across the vacuum. The PAW files are O, Ta_pv, H, Mo_sv and Cl_GW. Each energy is the difference of two self-consistent total energies, with and without the hole (ΔSCF). The hole is spherical and has no spin, and the rest of the core is frozen. The runs have no spin. The electron leaves the slab. Our own classical correction turns the thin slab, with a hole in every cell, into a thick solid with one hole. It treats the hole as a charge in a layered dielectric (after Komsa and Pasquarello, Phys. Rev. Lett. 110, 095505, 2013), whose permittivity is the slab's own answer to a field in r²SCAN. With a hole the bands' fillings are held, with few or no empty bands, so VASP's warnings of too few bands and of their order are expected. The energy is minimised until a step gains under 3 meV, or for at most 16 steps (twice, if those still gain over 30), in PBEsol from the ground state's orbitals, and then in each other functional from the last one's. That aims at the state which grows out of the ground state, though where the hole pulls an empty level down, electrons can drift into it. Charges are Bader's, from critic2, and count the hole's own. They're only a rough guide to a shift, since a hole makes its atom's basin swell, and the border between two atoms of one element moves easily. So a species' gain of Bader electrons overstates what the hole draws from the slab, most of all where its atom is bonded to the surface. A bond here is a distance within about 0.4 Å of the sum of two covalent radii.", "scale": "", "known_errors": "Our lab check was on OH, water and small molecules on oxides, half of them on TiO₂. r²SCAN missed 14 measured shifts between two lines of one element in one sample by 0.30 eV on average, or 11% of their mean size (HSE06 by 0.31 eV and PBEsol by 0.29 eV), and by 1.1 at most, and had the right sign in 14 of the 14 of 0.2 eV or more. It missed 4 distances between lines of unlike elements by 0.34 eV on average, or 0.16% (HSE06 by 0.26 eV and PBEsol by 0.53 eV), and by 0.5 at most. That met our own marks. It had no case like this one, with such a species on this sort of substrate, so these values' errors may be larger. A transition metal's own line in a compound is less sure: r²SCAN missed 6 measured shifts of Ti, Cr, Fe and Co between gases by 0.45 eV on average, or 18% (HSE06 by 0.30 eV). The scale of Mo and Ta is set in a metallic crystal, and carries over to other materials less well. On such scales r²SCAN's binding energies of gases were off from measurements by -0.1 to +0.1 eV for Sn, -1.2 to -0.3 eV for Ti, -1.1 to -0.3 eV for Cr, +0.3 to +0.4 eV for Fe and +0.2 to +0.9 eV for Co (at most 0.3%), and no other element was tested. A distance between such a line and another element's has that error too, and shifts between like compounds should be surer. On the molecules by which we chose the PAW files, r²SCAN's shifts differed on average from those of all-electron PySCF, whose whole core relaxes, by 0.17 eV for Mo (3%; 4 molecules; 0.04 eV in the final-state part alone), 0.09 eV for Cl (3%; 7 molecules; 0.03 eV in the final-state part alone), 0.03 eV for O (2%; 8 molecules; 0.05 eV in the final-state part alone) and 0.19 eV for Ta (6%; 3 molecules; 0.07 eV in the final-state part alone). In tests on a few insulators and semiconductors, a line moved by 0.03 eV on average and 0.16 at most with the holes twice as far apart, at the same coverage (21 holes, in PBEsol); by 0.03 eV on average and 0.10 at most with a thicker slab (9 holes, in PBEsol); by 0.01 eV on average and 0.08 at most with a finer k-mesh (15 holes, in PBEsol); by 0.03 eV on average and 0.13 at most with a cutoff of 600 eV and exact projectors (9 holes, in r²SCAN). Between our thin slabs of one compound, the distance of the substrate's own lines from each other varies by up to about 0.4 eV (0.7 in SrTiO₃). No shift of a surface species from a free molecule was checked against measurements, and such a one also has the error of the face's vacuum level. The lines are for this coverage, and include the field of the species in the other cells. In three PBEsol tests outside metals, a quarter of the coverage moved a line by 0.14 to 0.37 eV, or 14 to 27% of the species' change to the vacuum level. A line also depends on its structure: bonds 0.02 Å shorter moved one molecule's Hf 4f by 0.22 eV.", "substrate": {"about": "Its own lines are of a hole on one atom near the clean slab's middle, which is only 6 Å under its outermost atoms, moved by their initial-state shifts to the mean of that element's atoms there.", "binding_energy_eV": {"Ta 4f7/2": {"r²SCAN": 31.09, "HSE06": 31.19, "PBEsol": 30.48}, "O 1s": {"r²SCAN": 535.23, "HSE06": 535.32, "PBEsol": 535.34}}, "standard_deviation_of_those_atoms'_levels_in_r²SCAN_eV": {"Ta": 0.24, "O": 0.39}, "electronic_permittivity_in_the_slab's_middle_in_r²SCAN": 4.7, "change_of_the_vacuum_level_from_the_clean_face's_in_r²SCAN_eV": 1.6}, "lines": [{"line": "Mo 3d5/2", "atom": "Mo1", "which_is": "Mo in MoO2Cl2, bonded to 2 O and 2 Cl, and to O of the surface", "atoms_like_it_with_itself": 1, "bond_lengths_ang": {"O": [1.67, 1.74], "Cl": [2.41, 2.45], "surface O": [1.9]}, "height_over_the_clean_face's_outermost_heavy_atom_ang": 0.5, "doubt": "Its energy was slow to settle, probably as electrons drifted into a level that the hole pulls down. So every functional's value may include some or all of that transfer, and a measured line may be split, or lie higher. The functionals differ by over 1 eV, which is far more than usual.", "binding_energy_eV": {"r²SCAN": 236.77, "HSE06": 237.51, "PBEsol": 236.27}, "shifts": [{"from": "free MoO2Cl2's Mo bonded to 2 O and 2 Cl", "eV": {"r²SCAN": -2.85, "HSE06": -2.76, "PBEsol": -2.87}, "initial-state_part_in_r²SCAN_eV": -1.22, "final-state_part_in_r²SCAN_eV": -1.63}], "in_r²SCAN": {"bader_charge_without_and_with_the_hole_e": [2.58, 2.27], "species'_gain_of_bader_electrons_with_the_hole": 0.42, "correction_for_the_hole's_images_already_included_eV": 2.72}}, {"line": "Cl 2p3/2", "atom": "Cl2", "which_is": "Cl in MoO2Cl2, bonded to Mo", "atoms_like_it_with_itself": 2, "bond_lengths_ang": {"Mo": [2.41]}, "hydrogen_bonds": ["accepted from O, 2.15 Å from the H"], "height_over_the_clean_face's_outermost_heavy_atom_ang": 1.5, "binding_energy_eV": {"r²SCAN": 202.73, "HSE06": 202.78, "PBEsol": 202.81}, "shifts": [{"from": "free MoO2Cl2's Cl bonded to Mo", "eV": {"r²SCAN": -3.82, "HSE06": -3.81, "PBEsol": -3.76}, "initial-state_part_in_r²SCAN_eV": -2.61, "final-state_part_in_r²SCAN_eV": -1.21}], "in_r²SCAN": {"bader_charge_without_and_with_the_hole_e": [-0.58, 0.08], "species'_gain_of_bader_electrons_with_the_hole": 0.25, "range_of_the_like_atoms'_initial-state_shifts_from_this_one_eV": [0.0, 0.16], "correction_for_the_hole's_images_already_included_eV": 2.84}}, {"line": "O 1s", "atom": "O3", "which_is": "O in MoO2Cl2, bonded to Mo", "atoms_like_it_with_itself": 1, "bond_lengths_ang": {"Mo": [1.74]}, "hydrogen_bonds": ["accepted from O, 1.57 Å from the H", "accepted from O, 1.95 Å from the H"], "height_over_the_clean_face's_outermost_heavy_atom_ang": 0.1, "binding_energy_eV": {"r²SCAN": 534.98, "HSE06": 535.01, "PBEsol": 535.09}, "shifts": [{"from": "the substrate's own line", "eV": {"r²SCAN": -0.25, "HSE06": -0.31, "PBEsol": -0.25}, "initial-state_part_in_r²SCAN_eV": -0.08, "final-state_part_in_r²SCAN_eV": -0.17}, {"from": "free MoO2Cl2's O bonded to Mo", "eV": {"r²SCAN": -3.41, "HSE06": -3.43, "PBEsol": -3.37}, "initial-state_part_in_r²SCAN_eV": -1.94, "final-state_part_in_r²SCAN_eV": -1.47}], "in_r²SCAN": {"bader_charge_without_and_with_the_hole_e": [-0.94, -0.63], "species'_gain_of_bader_electrons_with_the_hole": 0.29, "correction_for_the_hole's_images_already_included_eV": 2.72}}, {"line": "O 1s", "atom": "O4", "which_is": "O in MoO2Cl2, bonded to Mo", "atoms_like_it_with_itself": 1, "bond_lengths_ang": {"Mo": [1.67]}, "height_over_the_clean_face's_outermost_heavy_atom_ang": 1.8, "binding_energy_eV": {"r²SCAN": 535.43, "HSE06": 535.53, "PBEsol": 535.5}, "shifts": [{"from": "the substrate's own line", "eV": {"r²SCAN": 0.2, "HSE06": 0.21, "PBEsol": 0.16}, "initial-state_part_in_r²SCAN_eV": 0.35, "final-state_part_in_r²SCAN_eV": -0.15}, {"from": "free MoO2Cl2's O bonded to Mo", "eV": {"r²SCAN": -2.96, "HSE06": -2.91, "PBEsol": -2.97}, "initial-state_part_in_r²SCAN_eV": -1.52, "final-state_part_in_r²SCAN_eV": -1.44}], "in_r²SCAN": {"bader_charge_without_and_with_the_hole_e": [-0.73, -0.48], "species'_gain_of_bader_electrons_with_the_hole": 0.3, "correction_for_the_hole's_images_already_included_eV": 2.76}}, {"line": "O 1s", "atom": "O5", "which_is": "surface O bonded to Ta, and to Mo of the species", "atoms_like_it_with_itself": 1, "bond_lengths_ang": {"Ta": [1.93], "species Mo": [1.9]}, "height_over_the_clean_face's_outermost_heavy_atom_ang": -0.9, "binding_energy_eV": {"r²SCAN": 534.85, "HSE06": 534.86, "PBEsol": 534.98}, "shifts": [{"from": "the substrate's own line", "eV": {"r²SCAN": -0.38, "HSE06": -0.46, "PBEsol": -0.36}, "initial-state_part_in_r²SCAN_eV": -0.22, "final-state_part_in_r²SCAN_eV": -0.16}], "in_r²SCAN": {"bader_charge_without_and_with_the_hole_e": [-1.08, -0.7], "correction_for_the_hole's_images_already_included_eV": 2.59}}, {"line": "O 1s", "atom": "O6", "which_is": "surface O bonded to 2 H and Ta", "atoms_like_it_with_itself": 1, "bond_lengths_ang": {"H": [0.96, 1.0], "Ta": [2.2]}, "hydrogen_bonds": ["donated to Cl, 1.97 Å from the H"], "height_over_the_clean_face's_outermost_heavy_atom_ang": -2.1, "binding_energy_eV": {"r²SCAN": 538.14, "HSE06": 538.2, "PBEsol": 538.02}, "shifts": [{"from": "the substrate's own line", "eV": {"r²SCAN": 2.91, "HSE06": 2.89, "PBEsol": 2.68}, "initial-state_part_in_r²SCAN_eV": 1.1, "final-state_part_in_r²SCAN_eV": 1.81}], "in_r²SCAN": {"bader_charge_without_and_with_the_hole_e": [-1.31, null], "correction_for_the_hole's_images_already_included_eV": 2.47}}], "agreement_of_the_functionals": {"shifts_whose_sign_they_agree_on": 8, "shifts_whose_sign_they_disagree_on": 0, "their_mean_span": "0.09 eV, or 4% of the shifts' mean size"}, "clean_face's_top_atoms'_binding_energies_in_r²SCAN_eV": ["O bonded to H and Ta, 1.2 Å deep: 535.55", "O bonded to H and Ta, 0.3 Å deep: 537.35", "O bonded to H and 2 Ta, 1.8 Å deep: 536.95", "O bonded to 2 Ta, 3.0 Å deep: 535.31", "O bonded to 3 Ta, 2.8 Å deep: 535.59"], "structure": {"about": "In Å, with z along the outward normal. The atoms with lines are numbered, and the rest of the species and the slab's nearest atoms follow.", "cell_ang": [[11.128, 0.0, 0.0], [-0.443, 11.412, 0.0], [0.0, 0.0, 24.0]], "atoms": ["Mo1 0.00 0.00 0.00", "Cl2 1.78 -1.28 1.00", "O3 1.16 1.25 -0.34", "O4 -0.83 0.43 1.38", "O5 -1.17 0.54 -1.40", "O6 -2.86 -2.63 -2.58", "Cl -0.64 -2.26 -0.68", "H -3.25 -3.47 -2.31", "H -2.14 -2.38 -1.95", "H 0.90 1.79 -1.79", "Ta -1.00 1.03 -3.26", "H 0.87 3.16 -0.05", "H 3.00 -2.62 -0.17", "Ta -3.39 -1.64 -4.47", "O 0.52 2.23 -2.60", "O -4.26 -3.57 -4.58", "O -2.08 -0.46 -3.85", "O 0.62 -0.30 -3.18", "O 0.80 3.97 -0.58", "H 3.19 2.75 -1.54", "O -4.91 -0.86 -3.49", "O -2.13 -2.89 -5.46", "O -2.18 2.50 -3.43", "O 3.46 -3.20 -0.82", "O 1.25 -3.21 -3.23", "O 2.95 3.32 -2.28"]}, "run_times": ["the ground state of a slab in VASP, in PBEsol and then r²SCAN and then HSE06, with its answer to a field (107 atoms): 1,906 s on 16 vCPUs (AMD EPYC).", "a core hole of a slab in VASP, in PBEsol and then r²SCAN and then HSE06, 6 runs (107 atoms): 669 to 1,704 s each on 16 vCPUs (AMD EPYC, Intel Xeon)."]}